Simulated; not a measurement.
{"formula": "CsTl2SbO4", "space_group": "Pmn2_1", "property": "Bader charges", "method": {"name": "r²SCAN+rVV10, with Bader's analysis of the density", "program": "our DFT code", "known_error": "In our tests on over 100 crystals, our DFT code's and VASP's mean charges of an element differed by 0.01 e in the median, and by about 0.3 e at most, in perchlorates, where our DFT code's match a calculation with all the electrons."}, "notes": ["A Bader charge is not an oxidation state: in a salt it's usually smaller, and in an alloy it also counts how the atoms share the space.", "Our own script averages the atoms' charges, and gives any maximum of the density on a bond between two like atoms of a non-metal or metalloid to those atoms.", "The values leave out spin–orbit coupling.", "The remaining notes are on the crystal's structure and ground state.", "The gap in r²SCAN+rVV10 is typically 20 to 30% too narrow, by our tests."], "values": {"mean_charges_e": {"Cs": 0.85, "Tl": 0.71, "Sb": 2.74, "O": -1.25}, "mean_basin_volumes_Å3": {"Cs": 37.7, "Tl": 30.8, "Sb": 13.5, "O": 18.6}}, "structure": {"cell": {"a": 8.196, "b": 8.063, "c": 5.696}, "sites": [["Cs", "2a", 0, 0.1002, 0], ["Tl", "4b", 0.2173, 0.332, 0.4906], ["Sb", "2a", 0, 0.7395, 0.4599], ["O", "2a", 0, 0.6981, 0.1301], ["O", "2a", 0, 0.9666, 0.5164], ["O", "4b", 0.1942, 0.6386, 0.572]], "relaxed_in": "r²SCAN+rVV10", "starting_structure": "a calculated one from the Alexandria database"}, "ground_state": {"method": "r²SCAN+rVV10", "program": "our DFT code", "energy_above_hull_meV_per_atom": 116, "magnetic_order": "none"}, "run_times": {"this_property": ["Our DFT code, r²SCAN+rVV10 single point with Bader charges (16 atoms, 120 k-points): 19 s on 16 vCPUs (Intel Xeon)."]}}